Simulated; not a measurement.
{"formula": "ScCrO3", "space_group": "Pnma", "property": "surface energy and band edges", "of": {"face": "(0 1 0)", "terminations": ["ScO, with O at 1.33 Å beneath it as cut", "O, with Cr at 0.52 Å beneath it as cut"]}, "method": {"name": "r²SCAN+U (U = 1 eV on Cr) on a slab", "program": "dft"}, "notes": ["Those differ slightly, which adds to the error of any difference between the runs, and can by itself fail a check.", "The cut breaks 22.3 Sc–O (2.10 to 2.67 Å) and 7.4 Cr–O (2.00 Å) bonds per nm², for the two new faces together.", "The slab's two sides differ, so its energy and stress are their means, and any pair of numbers is in the order of the terminations.", "With a U, the d or f electrons at a face may have several states, and no other was sought.", "The slab is bare and stoichiometric. A learned potential (PET-OMat) chose its cut.", "The remaining notes are on the crystal's structure and ground state.", "In our tests on oxides, the gap in r²SCAN with a U missed measured ones by 0.5 eV on average, and was about as often too wide as too narrow.", "r²SCAN+U can choose the wrong magnetic order, or give one to a crystal that really has none."], "caution": "Some of these results are doubtful; see the notes after them.", "values": {"mean_surface_energy_J_per_m2": null, "ionisation_energy_eV": null, "electron_affinity_eV": null}, "structure": {"cell": {"a": 5.359, "b": 7.403, "c": 5.026}, "sites": [["Sc", "4c", 0.0718, 0.25, 0.4748], ["Cr", "4a", 0, 0, 0], ["O", "4c", 0.4395, 0.25, 0.6388], ["O", "8d", 0.1911, 0.5701, 0.6847]], "relaxed_in": "r²SCAN+U (U = 1 eV on Cr)", "starting_structure": "a calculated one from the Materials Project", "slab": {"atoms": 60, "thickness_A": 22.2, "surface_cell": {"a": 5.03, "b": 5.36, "gamma": 90.0}}}, "ground_state": {"method": "r²SCAN+U", "program": "dft", "energy_above_hull_meV_per_atom": 23, "magnetic_order": "antiferromagnetic"}, "notes_on_the_results": {"notes": ["As cut, the slab has an electric field inside, from a polar cut or from charge that passes between its sides, and it wasn't relaxed. Another termination of this face needn't have one. Such a field tilts a slab's levels, and makes its energy depend on its thickness. So its figures are unreliable, and none is given as a value."], "on_the_method": {"known_error": "None applies, since it gives no value."}}, "run_times": {"this_property": ["The learned potential PET-OMat, first guess at the structure, which DFT may not use (20 atoms): 11 s on 4 vCPUs (AMD EPYC).", "The learned potential PET-OMat, screening and relaxations of candidate slabs, 5 runs: from 96 s (at most 96 atoms, 1 face) to 7.0 min (at most 200 atoms, 3 faces) on 16 vCPUs, summing to 17 min.", "r²SCAN+U relaxation in a fixed cell, 8 runs (spin-polarised, cell with vacuum): from 59 s (40 atoms, 12 k-points, 6 steps) to 3.0 min (120 atoms, 6 k-points, 5 steps) on 16 vCPUs, summing to 14 min.", "r²SCAN+U single point, 14 runs (spin-polarised): from 24 s (40 atoms, 6 k-points, cell with vacuum) to 2.5 min (60 atoms, 16 k-points, cell with vacuum) on 16 vCPUs, summing to 17 min.", "r²SCAN+U single point, 4 runs (20 atoms, spin-polarised): from 23 s (4×4×4 k-mesh) to 38 s (60 k-points) on 4 vCPUs (AMD EPYC), summing to 1.9 min.", "r²SCAN+U single point with band energies, 4 runs (spin-polarised, cell with vacuum): from 1.7 min (60 atoms, 12 k-points, bands at 22 k-points) to 4.6 min (80 atoms, 12 k-points, bands at 22 k-points) on 16 vCPUs (AMD EPYC), summing to 14 min.", "r²SCAN+U single point with band energies (20 atoms, 32 k-points, bands at 1 k-point, spin-polarised): 16 s on 4 vCPUs (AMD EPYC).", "HSE06 single point with band energies (20 atoms, 32 k-points, bands at 1 k-point, spin-polarised): 46 s on 16 vCPUs (AMD EPYC).", "HSE06 single point (80 atoms, 4 k-points, spin-polarised, cell with vacuum): 70 min on 32 vCPUs (AMD EPYC).", "HSE06 single point, 3 runs (6 k-points, spin-polarised, cell with vacuum): from 16 min (40 atoms) to 57 min (60 atoms) on 16 vCPUs (AMD EPYC), summing to 2.0 h.", "r²SCAN+U single point (60 atoms, 121 k-points, spin-polarised, cell with vacuum): 49 min on 32 vCPUs (AMD EPYC).", "Together these used 113 vCPU-hours.", "These runs were for 5 cuts of its faces together."]}}